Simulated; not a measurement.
{"material": "amorphous Ge₀.₉Sm₀.₁O₁.₉₅ on GaN", "family": "amorphous insulators on GaN and silicon carbide", "design": {"channel": "GaN", "host": "Ge", "guest": "Sm", "share": 0.1, "nitrogen": 0}, "what": "one cell of amorphous Ge₀.₉Sm₀.₁O₁.₉₅", "formula": "Sm4Ge34O74", "method": "Quenched from the melt with the learned potential PET-MAD, which also gave the vibrations, and relaxed with its cell in r²SCAN (our DFT code). The gap with vibrations is from one snapshot, so its difference from the gap at rest is noisy. A gap is at Γ. It passes over one filled level for every 20 anions, and up to as many empty ones that are spread over fewer than ten atoms. The optical permittivity is from r²SCAN in VASP.", "check_against_measurements": {"summary": "Barriers for holes were compared with 18 photoemission values from three groups, mostly of simple oxides on GaN. A change of insulator within one group's values was 0.63 eV off, against 1.03 eV for predicting no change, but among the metal oxides alone it was hardly better than predicting no change. Barriers for electrons failed the same check (1.6 eV off, no better than no change), and oxynitrides, the interface's own dipole and the other properties are unchecked.", "properties": {"barrier for holes": {"bar": "missed, with an error in a change of 0.63 eV, where 0.5 was allowed and predicting no change gives 1.03", "least_change_taken_as_resolved": "0.65 eV"}}, "failed": {"barrier for electrons": "an error in a change of 1.63 eV, against a bar of 0.50 and 1.60 for predicting no change"}}, "known_limit": "Against 12 measured cases on GaN and SiC, ten of this method's conduction edges were within about 0.8 eV, as often high as low. MgO's was about 3 eV too low, and that of an oxide of Al and Ti 1.5 eV too high. So a change in the barrier for electrons between insulators was no better than predicting none. Where our DFT code holds a lanthanide's 4f shell in the core, it uses pslibrary's PAW files with an added f projector. That projector was set by agreement with VASP, so a repeat in VASP isn't wholly independent.", "caveats": ["The learned potential treated Sm as Y. DFT has Sm with its 4f shell in the core, so the edges leave out any 4f levels.", "By our own rule, a cell is partly crystallised if its cations' strongest Bragg peak is over half a perfect crystal's. Glassy ones have 0.15 to 0.4 of it, and some lie between.", "The hybrid's gaps of these glasses can miss those of real films by about 2 eV either way. Silica's is 9.9 eV against a measured 8.9 (Afanas'ev and Stesmans, 2000), and MgO's barriers on GaN are 2.3 eV for holes and 0.1 for electrons, against a measured 1.2 and 2.8 (Supardan and colleagues, 2019)."], "quench_ps": 14.7, "partly_crystallised": false, "density_g_cm3": 4.088, "optical_permittivity_zz": 2.763, "gap_ev": {"r2scan": 3.419, "hse06": 4.574, "dielectric_dependent_pbe0": 6.499, "dielectric_dependent_pbe0_with_vibrations": 6.291}, "cations": {"Ge": {"anions_around": 4.206, "median_bond_angstrom": 1.764}, "Sm": {"anions_around": 6.75, "median_bond_angstrom": 2.404}}, "largest_force_left_ev_angstrom": 0.047, "structure_from_learned_potential": {"lattice_angstrom": [[12.02, 0.0, 0.0], [0.0, 12.02, 0.0], [0.0, 0.0, 12.02]], "sites_fractional": [["Ge", 0.3201, 0.4752, 0.0602], ["O", 0.3729, 0.2631, 0.8001], ["Sm", 0.5327, 0.6397, 0.2066], ["O", 0.6061, 0.9441, 0.3928], ["O", 0.8586, 0.4693, 0.6813], ["Ge", 0.8673, 0.8393, 0.6268], ["Ge", 0.087, 0.9647, 0.6444], ["O", 0.6892, 0.0435, 0.8018], ["O", 0.7552, 0.4344, 0.9211], ["O", 0.0838, 0.1985, 0.3032], ["O", 0.6338, 0.2594, 0.4072], ["Ge", 0.4119, 0.1561, 0.1572], ["Sm", 0.5547, 0.138, 0.7559], ["O", 0.1686, 0.7289, 0.9064], ["O", 0.4131, 0.664, 0.8598], ["O", 0.0407, 0.21, 0.5432], ["O", 0.679, 0.6362, 0.6424], ["Sm", 0.3826, 0.9421, 0.6005], ["O", 0.564, 0.6749, 0.0432], ["Ge", 0.7003, 0.9979, 0.1594], ["O", 0.4842, 0.2733, 0.2134], ["O", 0.8862, 0.0636, 0.9468], ["Ge", 0.146, 0.0951, 0.2222], ["Ge", 0.8233, 0.3295, 0.6693], ["O", 0.8368, 0.6331, 0.7942], ["O", 0.9074, 0.7018, 0.5906], ["O", 0.3949, 0.5347, 0.164], ["O", 0.845, 0.9546, 0.1565], ["O", 0.3832, 0.9428, 0.4006], ["O", 0.2031, 0.6547, 0.6752], ["Ge", 0.1174, 0.8334, 0.253], ["Ge", 0.6451, 0.3865, 0.8428], ["O", 0.3229, 0.4765, 0.7243], ["O", 0.0613, 0.0781, 0.1039], ["O", 0.5406, 0.0461, 0.6005], ["Ge", 0.3114, 0.3965, 0.4538], ["Ge", 0.6968, 0.5697, 0.3759], ["O", 0.1952, 0.8065, 0.1299], ["Ge", 0.1909, 0.7645, 0.7675], ["O", 0.411, 0.4552, 0.9334], ["O", 0.3117, 0.3288, 0.0504], ["O", 0.4526, 0.6178, 0.6388], ["Ge", 0.6427, 0.9611, 0.5321], ["Ge", 0.507, 0.9236, 0.2911], ["O", 0.98, 0.8122, 0.2639], ["O", 0.6914, 0.3003, 0.7302], ["Ge", 0.9413, 0.2644, 0.4501], ["Ge", 0.0473, 0.2138, 0.6893], ["Ge", 0.7739, 0.7572, 0.8634], ["Ge", 0.4338, 0.5334, 0.8038], ["O", 0.3416, 0.7569, 0.5153], ["Ge", 0.9495, 0.9985, 0.0593], ["O", 0.5687, 0.489, 0.7765], ["O", 0.0066, 0.8691, 0.015], ["Ge", 0.3265, 0.8101, 0.3788], ["Ge", 0.5462, 0.3404, 0.327], ["Ge", 0.0561, 0.5118, 0.0753], ["O", 0.7942, 0.5337, 0.4733], ["Ge", 0.5226, 0.7408, 0.9254], ["O", 0.9598, 0.9407, 0.5768], ["O", 0.8091, 0.6626, 0.9901], ["O", 0.4273, 0.1569, 0.0105], ["O", 0.7428, 0.856, 0.5549], ["O", 0.2083, 0.9684, 0.5714], ["O", 0.8686, 0.1887, 0.3506], ["O", 0.2729, 0.1575, 0.1963], ["O", 0.7269, 0.6515, 0.2602], ["O", 0.238, 0.372, 0.3322], ["O", 0.6691, 0.0583, 0.0314], ["O", 0.0804, 0.8507, 0.738], ["O", 0.9889, 0.6165, 0.1421], ["O", 0.9779, 0.483, 0.9513], ["O", 0.4513, 0.3962, 0.4221], ["O", 0.5374, 0.8341, 0.5853], ["Ge", 0.8145, 0.5921, 0.6133], ["O", 0.4658, 0.0293, 0.1995], ["O", 0.4561, 0.8684, 0.9532], ["Sm", 0.8588, 0.7395, 0.1567], ["O", 0.6299, 0.7485, 0.8287], ["O", 0.1935, 0.5364, 0.0282], ["O", 0.5607, 0.2857, 0.9059], ["O", 0.7648, 0.8648, 0.968], ["O", 0.2992, 0.3034, 0.5681], ["O", 0.0029, 0.383, 0.3898], ["O", 0.0819, 0.0818, 0.7338], ["O", 0.0734, 0.3892, 0.1562], ["O", 0.6215, 0.8792, 0.1936], ["O", 0.2716, 0.5317, 0.4901], ["O", 0.4363, 0.7854, 0.2785], ["O", 0.823, 0.2981, 0.5302], ["Ge", 0.8529, 0.5447, 0.9123], ["Ge", 0.3144, 0.6294, 0.5856], ["O", 0.6189, 0.4674, 0.2926], ["O", 0.1577, 0.9701, 0.2924], ["O", 0.3166, 0.8411, 0.7551], ["O", 0.6863, 0.107, 0.2524], ["Ge", 0.2816, 0.336, 0.7096], ["O", 0.2322, 0.9526, 0.9448], ["Ge", 0.3559, 0.9317, 0.8699], ["Ge", 0.1501, 0.8413, 0.998], ["Ge", 0.4111, 0.2906, 0.9452], ["Ge", 0.1015, 0.3429, 0.2897], ["O", 0.4081, 0.0312, 0.7811], ["O", 0.7396, 0.0738, 0.5051], ["O", 0.5778, 0.6431, 0.4327], ["O", 0.8395, 0.8526, 0.7694], ["Ge", 0.7306, 0.151, 0.3835], ["O", 0.1994, 0.7545, 0.3454], ["O", 0.1436, 0.3116, 0.7424], ["Ge", 0.568, 0.6938, 0.5728], ["Ge", 0.7525, 0.0051, 0.9222], ["O", 0.9195, 0.2537, 0.746]]}, "structure_after_r2scan": {"lattice_angstrom": [[12.005, -0.281, 0.125], [-0.281, 12.164, 0.139], [0.125, 0.139, 11.845]], "sites_fractional": [["Ge", 0.3173, 0.4696, 0.0547], ["O", 0.3607, 0.2614, 0.8017], ["Sm", 0.529, 0.6385, 0.2138], ["O", 0.5922, 0.9748, 0.3926], ["O", 0.8615, 0.4679, 0.6821], ["Ge", 0.8719, 0.8343, 0.6056], ["Ge", 0.0899, 0.9636, 0.6453], ["O", 0.721, 0.0406, 0.7892], ["O", 0.7518, 0.4368, 0.9202], ["O", 0.0811, 0.2116, 0.3018], ["O", 0.624, 0.2446, 0.405], ["Ge", 0.4112, 0.1516, 0.1609], ["Sm", 0.5747, 0.1298, 0.7712], ["O", 0.1591, 0.7333, 0.9215], ["O", 0.417, 0.6571, 0.8663], ["O", 0.0308, 0.2079, 0.5415], ["O", 0.6831, 0.6422, 0.6395], ["Sm", 0.3914, 0.9418, 0.6037], ["O", 0.5766, 0.6814, 0.0448], ["Ge", 0.6983, 0.9986, 0.1544], ["O", 0.4862, 0.2707, 0.2086], ["O", 0.9007, 0.0673, 0.9473], ["Ge", 0.1419, 0.102, 0.2363], ["Ge", 0.8239, 0.3293, 0.6708], ["O", 0.8365, 0.632, 0.78], ["O", 0.9092, 0.6998, 0.572], ["O", 0.3897, 0.531, 0.1593], ["O", 0.8428, 0.9584, 0.1567], ["O", 0.3751, 0.9402, 0.3969], ["O", 0.2019, 0.648, 0.6935], ["Ge", 0.1041, 0.8425, 0.2736], ["Ge", 0.6402, 0.3888, 0.8432], ["O", 0.321, 0.475, 0.7224], ["O", 0.0704, 0.0843, 0.1089], ["O", 0.5624, 0.037, 0.6119], ["Ge", 0.3092, 0.3994, 0.4522], ["Ge", 0.6969, 0.5615, 0.3763], ["O", 0.191, 0.8248, 0.151], ["Ge", 0.1875, 0.7624, 0.7776], ["O", 0.4101, 0.4498, 0.9293], ["O", 0.3031, 0.324, 0.0531], ["O", 0.4526, 0.6194, 0.6451], ["Ge", 0.6535, 0.96, 0.5255], ["Ge", 0.4999, 0.925, 0.2929], ["O", 0.9681, 0.8056, 0.2785], ["O", 0.6894, 0.3024, 0.7341], ["Ge", 0.9367, 0.2681, 0.4484], ["Ge", 0.0374, 0.2074, 0.6898], ["Ge", 0.777, 0.7554, 0.8525], ["Ge", 0.4364, 0.5338, 0.7991], ["O", 0.3358, 0.7539, 0.5266], ["Ge", 0.9564, 0.0057, 0.0651], ["O", 0.569, 0.487, 0.7699], ["O", 0.007, 0.8756, 0.028], ["Ge", 0.3187, 0.805, 0.3878], ["Ge", 0.5446, 0.3325, 0.3271], ["Ge", 0.0596, 0.5236, 0.0636], ["O", 0.7874, 0.5248, 0.4783], ["Ge", 0.5259, 0.7396, 0.9262], ["O", 0.9748, 0.9328, 0.5611], ["O", 0.8114, 0.6604, 0.976], ["O", 0.4145, 0.1542, 0.0121], ["O", 0.7513, 0.8553, 0.5297], ["O", 0.2169, 0.9813, 0.5805], ["O", 0.8631, 0.2091, 0.3386], ["O", 0.2798, 0.1479, 0.2239], ["O", 0.729, 0.6467, 0.2597], ["O", 0.2377, 0.3856, 0.327], ["O", 0.6727, 0.0427, 0.0159], ["O", 0.0826, 0.8465, 0.7387], ["O", 0.0022, 0.6338, 0.1231], ["O", 0.9787, 0.4896, 0.9416], ["O", 0.4492, 0.3868, 0.4217], ["O", 0.5441, 0.829, 0.5705], ["Ge", 0.8159, 0.5906, 0.6144], ["O", 0.4704, 0.027, 0.1917], ["O", 0.4582, 0.8613, 0.9579], ["Sm", 0.8574, 0.7457, 0.1466], ["O", 0.6319, 0.7547, 0.8235], ["O", 0.1985, 0.5328, 0.0103], ["O", 0.5536, 0.2877, 0.9112], ["O", 0.7817, 0.8602, 0.9595], ["O", 0.2876, 0.3059, 0.5677], ["O", 0.0061, 0.39, 0.3949], ["O", 0.0653, 0.0755, 0.7342], ["O", 0.0677, 0.4056, 0.1553], ["O", 0.6188, 0.8802, 0.2016], ["O", 0.2799, 0.5342, 0.4903], ["O", 0.4303, 0.7818, 0.2881], ["O", 0.8185, 0.2974, 0.5313], ["Ge", 0.8546, 0.545, 0.9016], ["Ge", 0.3108, 0.6234, 0.598], ["O", 0.6219, 0.4589, 0.2934], ["O", 0.1288, 0.9805, 0.3148], ["O", 0.318, 0.8365, 0.765], ["O", 0.6937, 0.1167, 0.2324], ["Ge", 0.2737, 0.3344, 0.7117], ["O", 0.2367, 0.9512, 0.9539], ["Ge", 0.3591, 0.9267, 0.8787], ["Ge", 0.1483, 0.8437, 0.0138], ["Ge", 0.4017, 0.2872, 0.9451], ["Ge", 0.1, 0.3558, 0.2877], ["O", 0.4142, 0.0285, 0.789], ["O", 0.7537, 0.0716, 0.49], ["O", 0.5768, 0.6322, 0.4318], ["O", 0.8426, 0.8478, 0.7503], ["Ge", 0.7282, 0.1512, 0.3708], ["O", 0.1832, 0.7632, 0.3661], ["O", 0.1343, 0.3054, 0.7447], ["Ge", 0.572, 0.6911, 0.5685], ["Ge", 0.7721, 0.9993, 0.9144], ["O", 0.9123, 0.2503, 0.7493]]}, "run_times": ["r²SCAN and HSE06 on the channel's crystal in our DFT code (4 atoms): 11 s on 16 vCPUs (Intel Xeon).", "melt, quench and vibrations of the glass with PET-MAD, 6 runs (112 atoms): 1,906 to 2,384 s each on 4 vCPUs (AMD EPYC).", "r²SCAN relaxation of the glass in our DFT code, 6 runs (112 atoms): 360 to 1,316 s each on 16 vCPUs (Intel Xeon).", "levels of the glass in our DFT code, once with HSE06 and twice with dielectric-dependent PBE0, 6 runs (112 atoms): 482 to 1,051 s each on 16 vCPUs (AMD EPYC, Intel Xeon).", "melt and quench of the insulator on the channel with PET-MAD, 10 runs (295 atoms): 1,240 to 2,036 s each on 16 vCPUs (AMD EPYC).", "r²SCAN relaxation of the stack in our DFT code, 10 runs (385 atoms): 496 to 1,455 s each on 16 vCPUs (Intel Xeon)."]}